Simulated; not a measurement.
{"formula": "Ni6PtSb", "space_group": "P-6m2", "property": "magnetocrystalline anisotropy and orbital moments", "method": {"name": "r²SCAN with spin–orbit coupling, in the projected form, by second variation, summed by tetrahedra, without the spins' canting", "program": "dft", "known_error": "On 20 ferromagnetic metals in our tests, given their measured structures and orders, it had the measured easy direction for 16 and the anisotropy constant within a factor of two for 10, but another order can reverse its sign. r²SCAN has no unique form for spins that can tilt. On 60 random magnets with small cells, in the DFT code but with smearing, older PAW data and coarser k-meshes, the spin–orbit part in its multicollinear form, which we trust less, differed from the projected form's by a median of 21%, and had the other sign for 6."}, "notes": ["With so heavy an element, second variation can be a third off a self-consistent result.", "The anisotropy is for 0 K, and includes the dipolar energy. We haven't tested the orbital moments against measurements.", "An element's sites are numbered as they come in the structure.", "The remaining notes are on the crystal's structure and ground state.", "r²SCAN can give a metal moments that are too large, or that the real one lacks, and can choose the wrong order."], "values": {"anisotropy_constant_MJ_per_m3": -4.49, "anisotropy_energy_meV_per_magnetic_atom": -0.39, "easy_plane_at_right_angles_to": "c", "direction_is_clear_of_the_k_point_error": true, "field_that_turns_it_out_of_the_plane_T": 28, "spin_magnetisation_T": 0.4, "orbital_moments_μB": {"spins along c": {"Ni1": 0.028, "Ni2": 0.039, "Pt": 0.111}, "spins along a": {"Ni1": 0.04, "Ni2": 0.018, "Pt": 0.117}}}, "structure": {"cell": {"a": 5.161, "c": 4.232}, "sites": [["Ni", "3j", 0.5075, 0.4925, 0], ["Ni", "3k", 0.8308, 0.1692, 0.5], ["Pt", "1a", 0, 0, 0], ["Sb", "1d", "1/3", "2/3", 0.5]], "relaxed_in": "r²SCAN", "starting_structure": "a calculated one from the Alexandria database"}, "ground_state": {"method": "r²SCAN", "program": "dft", "energy_above_hull_meV_per_atom": 63, "magnetic_order": "ferromagnetic"}, "notes_on_the_results": {"notes": ["Spin–orbit coupling is added to the collinear state by second variation. In r²SCAN the spin moments within atomic spheres are Ni1 0.59, Ni2 0.54, Pt 0.29 μB. The magnetic atoms are taken to be those of Ni1, Ni2 and Pt.", "The spins lie in the plane at right angles to c. Along c they cost 0.391 meV per magnetic atom more, so K = −4.49 MJ/m³, to within about 0.39 from the k-points and how they are summed.", "In meV per magnetic atom, the energy along a less that along c is made of −0.322 from spin–orbit coupling in second variation with smearing, −0.069 from removing the smearing and +0.000 from the dipolar fields between the atoms (without a sample's shape). Half the change in each element's spin–orbit energy is Ni +0.078, Pt −0.381, Sb +0.021. That splits what two elements cause together equally between them, and would add up to the first part if second order were exact.", "Orbital moments are means over a site's atoms, projected on orthogonalised (Löwdin) atomic orbitals, in second variation, and positive where parallel to the atom's spin.", "As a magnet it has no easy axis, and so no magnetic hardness.", "The dipolar part is summed over the spin density of the run without spin–orbit coupling. It leaves out each atom's field on itself, taking an atom to be all the points that lie nearest to it.", "In its projected form, r²SCAN sees the spin density only along the direction that is being tested, so a tilt of the spins away from that direction has no exchange field. Symmetry lets the spins cant when they lie along some of these directions. The projected form leaves out the energy of that canting, which can exceed the whole anisotropy, and reverse its sign.", "The finest k-mesh has 11,907 points. The directions' energies are summed on it by tetrahedra, which have no smearing but converge more slowly with the k-mesh. The density, the spin and orbital moments and the elements' shares have a Gaussian smearing of 0.1 eV. The PAW data and the cutoff, of 627 eV, are the defaults of the DFT code."]}, "run_times": {"this_property": ["r²SCAN single point (8 atoms, 441 k-points, spin-polarised): 42 s on 4 vCPUs (Intel Xeon).", "NumPy and SciPy, dipolar sum over the spin density: 5 s on 4 vCPUs (Intel Xeon).", "r²SCAN single point with force-theorem magnetic anisotropy, continued from the converged state, 2 runs (8 atoms, 441 k-points, spin-polarised): 4.5 min (3,528-point k-mesh for the non-self-consistent bands) and 8.2 min (11,907-point k-mesh for the non-self-consistent bands) on 4 vCPUs (Intel Xeon).", "Together these used 54 vCPU-minutes."]}}